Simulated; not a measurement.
{"formula": "Ag4ICl3", "space_group": "I-42m", "property": "Bader charges", "method": {"name": "r²SCAN+rVV10, with Bader's analysis of the density", "program": "our DFT code", "known_error": "In our tests on over 100 crystals, our DFT code's and VASP's mean charges of an element differed by 0.01 e in the median, and by about 0.3 e at most, in perchlorates, where our DFT code's match a calculation with all the electrons."}, "notes": ["A Bader charge is not an oxidation state: in a salt it's usually smaller, and in an alloy it also counts how the atoms share the space.", "Our own script averages the atoms' charges, and gives any maximum of the density on a bond between two like atoms of a non-metal or metalloid to those atoms.", "The values leave out spin–orbit coupling.", "The remaining notes are on the crystal's structure and ground state.", "r²SCAN+rVV10 puts Cu's and Ag's filled d levels too high, so such a compound's gap is typically 1 to 2 eV too narrow, and can close."], "values": {"mean_charges_e": {"Ag": 0.52, "I": -0.32, "Cl": -0.59}, "mean_basin_volumes_Å3": {"Ag": 24.2, "I": 42.7, "Cl": 28.3}}, "structure": {"cell": {"a": 6.071, "c": 12.173}, "sites": [["Ag", "8i", 0.2339, 0.2339, 0.3674], ["I", "2a", 0, 0, 0], ["Cl", "2b", 0, 0, 0.5], ["Cl", "4d", 0, 0.5, 0.25]], "relaxed_in": "r²SCAN+rVV10", "starting_structure": "a calculated one from the Open Quantum Materials Database"}, "ground_state": {"method": "r²SCAN+rVV10", "program": "our DFT code", "energy_above_hull_meV_per_atom": 76, "magnetic_order": "none"}, "run_times": {"this_property": ["Our DFT code, r²SCAN+rVV10 single point with Bader charges (8 atoms, 200 k-points): 23 s on 4 vCPUs (Intel Xeon)."]}}